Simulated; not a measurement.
{"formula": "Ba2AlH7", "space_group": "C2/c", "property": "band gap under pressure", "method": {"name": "r²SCAN, from cells of slightly less and more volume with the shape and atoms relaxed, at 0 K", "program": "dft", "known_error": "In our tests of r²SCAN on nine mostly stiff crystals without moments, the gap's dE/d ln V was on average 1.0 eV from the measured one and its dE/dP 7 meV per GPa, though a soft crystal's error per GPa can be many times that."}, "notes": ["The remaining notes are on the crystal's structure and ground state.", "The gap in r²SCAN is typically 20 to 30% too narrow, by our tests."], "caution": "Some of these results are doubtful; see the notes after them.", "values": {"gap_slope_with_pressure_meV_per_GPa": 10.7, "gap_slope_with_log_volume_eV": -0.37, "least_direct_gap_slope_with_log_volume_eV": -0.28, "hydrostatic_bulk_modulus_GPa": 34.3}, "structure": {"cell": {"a": 14.207, "b": 10.218, "c": 8.542, "beta": 114.83}, "sites": [["Ba", "8f", 0.0935, 0.1646, 0.0181], ["Ba", "8f", 0.1435, 0.4247, 0.4779], ["Al", "8f", 0.1759, 0.1441, 0.7006], ["H", "8f", 0.0572, 0.3965, 0.1252], ["H", "8f", 0.082, 0.0437, 0.717], ["H", "8f", 0.1008, 0.1518, 0.478], ["H", "8f", 0.1019, 0.2791, 0.7213], ["H", "8f", 0.2347, 0.2534, 0.3261], ["H", "8f", 0.2414, 0.0049, 0.6845], ["H", "8f", 0.2512, 0.3558, 0.0787]], "relaxed_in": "r²SCAN", "starting_structure": "a measured one, of the deuterated compound, from the Crystallography Open Database"}, "ground_state": {"method": "r²SCAN", "program": "dft", "energy_above_hull_meV_per_atom": 0, "band_gap_eV": 3.47, "magnetic_order": "none"}, "notes_on_the_results": {"notes": ["With 2% less and more volume (steps of 0.02 in ln V), and the shape and atoms relaxed, the pressure changes by +0.71 and −0.66 GPa, which is a bulk modulus of 34.3 GPa. Each 1% of volume changes a by 0.27%, b by 0.40% and c by 0.34%, and the angles too.", "The r²SCAN gap changes by +7 meV when squeezed and by −8 meV when stretched, so dE/d ln V is −0.37 eV and dE/dP is 10.7 meV per GPa.", "The least direct gap changes by +5 meV when squeezed and by −6 meV when stretched, so its dE/d ln V is −0.28 eV and its dE/dP is 8.2 meV per GPa.", "A slope of under 1 eV in the volume is within the method's error, so even its sign is unsure."]}, "run_times": {"this_property": ["r²SCAN relaxation in a fixed cell, 7 runs (40 atoms, 75 k-points): from 15 s (1 step) to 36 s (4 steps) on 16 vCPUs (AMD EPYC), summing to 2.8 min.", "r²SCAN single point with band energies, 3 runs (40 atoms, 24 k-points, bands at 44 k-points): 13 to 19 s each on 16 vCPUs (AMD EPYC), summing to 46 s.", "Together these used 57 vCPU-minutes."]}}